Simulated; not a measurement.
{"formula": "Ni2H", "space_group": "P-3m1", "property": "electric field gradients and quadrupole couplings", "method": {"name": "r²SCAN", "program": "our DFT code", "known_error": "In our tests on 74 crystals, none a known magnet or with a U, 83 quadrupole couplings lay typically 10% from the measured ones, but small ones can be far off, and in four salts with nearly degenerate d orbitals Fe's Mössbauer splittings were mostly 1.6 to 3 times too large."}, "notes": ["The gradients are for atoms at rest. Vzz is the tensor's principal value of largest size. A coupling is the size of eQVzz/h, for the isotope's tabulated quadrupole moment Q (Stone, IAEA, INDC(NDS)-0833, 2021).", "The gradient at Ni is less sure than the known error says. In our repeats of gradients over 0.3 × 10²¹ V/m² that passed our other checks, our DFT code's and VASP's sizes differed by over a quarter at 17 of 48 sites of Ni and 12 of 44 of Ir, against 4% of all others.", "The gradients are those of the magnetic state, whose order, uneven filling of the orbitals or slight distortion can give a site a gradient or an asymmetry that the structure's symmetry forbids. Where it makes a site's atoms differ, the largest is given. An NQR line leaves out the hyperfine field of that order, which would split it.", "Our tests had no ²H."], "caution": "Some of these results are doubtful; see the notes after them.", "values": {"sites": {"Ni": {"Vzz_1e21_V_per_m2": -2.09, "asymmetry": 0.0, "isotope": "61Ni", "quadrupole_coupling_size_MHz": 8.17, "highest_NQR_line_MHz": 4.09}, "H": {"Vzz_1e21_V_per_m2": 0.02}}}, "structure": {"cell": {"a": 2.517, "c": 4.199}, "sites": [["Ni", "2d", "1/3", "2/3", 0.2605], ["H", "1a", 0, 0, 0]], "relaxed_in": "r²SCAN", "starting_structure": "a calculated one from the Materials Project"}, "ground_state": {"method": "r²SCAN", "program": "our DFT code", "energy_above_hull_meV_per_atom": 43, "magnetic_order": "antiferromagnetic"}, "notes_on_the_results": {"notes": ["At Ni, a coarser mesh of k-points may change the gradient by up to a quarter, or by 0.04 × 10²¹ V/m² where it is small.", "At H the asymmetry comes out as 0.00, with Vzz along c, and 2H's coupling and highest NQR line as 0.0017 and 0.0013 MHz. Only Vzz is given as a value, and it shows only that the gradient is near zero, since in a metal so small a one may be mostly the k-mesh's noise.", "The remaining notes are on the crystal's structure and ground state.", "DFT often gives a metal weak moments that the real one lacks, so this one's may not be real."]}, "run_times": {"this_property": ["Our DFT code, r²SCAN single point with electric field gradients, 2 runs (6 atoms, spin-polarised): 21 s (5,000 k-points) and 26 s (10,240 k-points) on 16 vCPUs (AMD EPYC)."]}}